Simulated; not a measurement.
{"formula": "LiPaPd2As2", "space_group": "P-3m1", "property": "effective masses", "method": {"name": "r²SCAN without spin–orbit coupling or phonons, as the bare bands' conductivity masses, averaged over each edge's carriers at 300 K", "program": "The DFT code and BoltzTraP2 26.3.1", "known_error": "We have no test on f bands, whose masses depend strongly on the functional."}, "notes": ["A carrier's mass is the harmonic mean over directions.", "The distance to the next band is the least at one k-point, among the states within 0.1 eV of the edge.", "Spin–orbit coupling splits a degenerate valence top, and can make the holes' density-of-states mass lighter.", "In reality an actinide's 5f bands are much changed by spin–orbit coupling and by correlation, which are left out, so the figures for any edge that is made of them are only a rough guide.", "Coordinates of k are in the reciprocal axes of the conventional cell.", "The remaining notes are on the crystal's structure and ground state.", "Few compounds of Pa have been made, so a missing competing phase is likelier than usual.", "The ground state's two gaps alone don't show whether spin–orbit coupling has inverted the bands.", "With spin–orbit coupling a gap in r²SCAN is usually too narrow, unless the bands are inverted, so it needn't be nearer the real one than the gap without."], "caution": "Some of these results are doubtful; see the notes after them.", "values": {"electron_mass_mₑ": 1.9, "electron_masses_by_direction_mₑ": {"in the ab plane": 6.6, "along c": 0.79}, "electron_density_of_states_mass_mₑ": 4.2, "effective_density_of_conduction_states_at_300_K_per_cm3": 2.1e+20, "conduction_bottom_at": "A", "distance_to_the_next_conduction_band_eV": 0.16, "hole_mass_mₑ": 1.6, "hole_masses_by_direction_mₑ": {"in the ab plane": 1.4, "along c": 2.2}, "hole_density_of_states_mass_mₑ": 3.7, "effective_density_of_valence_states_at_300_K_per_cm3": 1.8e+20, "valence_top_at": "Γ", "distance_to_the_next_valence_band_eV": 0.0}, "structure": {"cell": {"a": 4.233, "c": 6.672}, "sites": [["Li", "1a", 0, 0, 0], ["Pa", "1b", 0, 0, 0.5], ["Pd", "2d", "1/3", "2/3", 0.1605], ["As", "2d", "1/3", "2/3", 0.7409]], "relaxed_in": "r²SCAN", "starting_structure": "a calculated one from the Alexandria database"}, "ground_state": {"method": "r²SCAN", "program": "dft", "energy_above_hull_meV_per_atom": 0, "magnetic_order": "none"}, "notes_on_the_results": {"notes": ["Two bands meet at the valence top, to within 5 meV.", "HSE06 puts the conduction bottom near k = (0.14, 0, 0.5), so the electrons' masses may differ from these.", "With spin–orbit coupling the conduction bottom is at H, so the electrons' masses may differ from these.", "The remaining notes are on the crystal's structure and ground state.", "In r²SCAN, a gap as narrow as this crystal's is often half the real one, or less."]}, "run_times": {"this_property": ["r²SCAN single point with band energies, 6 runs (6 atoms, 288 k-points): from 10 s (bands at 72 k-points) to 32 s (bands at 320 k-points) on 4 vCPUs (Intel Xeon), summing to 2.1 min.", "BoltzTraP2, band interpolation and Boltzmann transport (6 atoms, 8 bands, 569 irreducible k-points): 11 s on 4 vCPUs (AMD EPYC).", "Together these used 9.3 vCPU-minutes."]}}